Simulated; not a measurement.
{"formula": "KB3O5", "space_group": "P2_1/c", "property": "cell", "units": {"volume": "Å³ per atom", "a": "Å", "b": "Å", "c": "Å", "β": "degrees"}, "notes": ["A calculated cell leaves out zero-point and thermal expansion, unless its method names them.", "A method without structure_from relaxed the crystal itself. Its time sums all of its runs on this crystal, with any search of magnetic orders. A method with structure_from starts from that ground state, whose runs its time leaves out, and so does one with relaxed_again_from, which then relaxes the crystal by its own method. Runs on elements and free atoms, which many crystals share, are mostly left out too. Machines differ, so like runs' times can differ severalfold. K-points are counted before symmetry."], "calculated": {"learned potentials": [{"method": "MACE-MPA-0 (a learned potential that was trained on PBE), at its own relaxed structure and not DFT's", "program": "UPET 0.3.1; MACE 0.3.16; ASE 3.30", "calculation": "a look by learned potentials", "values": {"volume": 12.72}, "vCPU_hours": 1.7, "longest_run": "The learned potentials MACE-MPA-0, PET-MAD, PET-OMat and PET-OMATPES, relaxation in each (108 atoms): 6.4 min on 4 vCPUs (AMD EPYC)", "time_is_shared_with": ["PET-MAD", "PET-OMATPES", "PET-OMat"]}, {"method": "PET-MAD (a learned potential that was trained on r²SCAN), at its own relaxed structure and not DFT's", "program": "UPET 0.3.1; MACE 0.3.16; ASE 3.30", "calculation": "a look by learned potentials", "values": {"volume": 12.04}, "vCPU_hours": 1.7, "longest_run": "The learned potentials MACE-MPA-0, PET-MAD, PET-OMat and PET-OMATPES, relaxation in each (108 atoms): 6.4 min on 4 vCPUs (AMD EPYC)", "time_is_shared_with": ["PET-OMATPES", "PET-OMat", "MACE-MPA-0"]}, {"method": "PET-OMat (a learned potential that was trained on PBE), at its own relaxed structure and not DFT's", "program": "UPET 0.3.1; MACE 0.3.16; ASE 3.30", "calculation": "a look by learned potentials", "values": {"volume": 12.59}, "vCPU_hours": 1.7, "longest_run": "The learned potentials MACE-MPA-0, PET-MAD, PET-OMat and PET-OMATPES, relaxation in each (108 atoms): 6.4 min on 4 vCPUs (AMD EPYC)", "time_is_shared_with": ["PET-MAD", "PET-OMATPES", "MACE-MPA-0"]}, {"method": "PET-OMATPES (a learned potential that was trained on r²SCAN), at its own relaxed structure and not DFT's", "program": "UPET 0.3.1; MACE 0.3.16; ASE 3.30", "calculation": "a look by learned potentials", "values": {"volume": 12.04}, "vCPU_hours": 1.7, "longest_run": "The learned potentials MACE-MPA-0, PET-MAD, PET-OMat and PET-OMATPES, relaxation in each (108 atoms): 6.4 min on 4 vCPUs (AMD EPYC)", "time_is_shared_with": ["PET-MAD", "PET-OMat", "MACE-MPA-0"]}], "the local density approximation": [{"method": "LDA", "program": "our DFT code", "values": {"volume": 11.5, "a": 9.095, "b": 6.584, "c": 20.803, "β": 94.58}, "vCPU_hours": 1.1, "longest_run": "Our DFT code, LDA single point with band energies (108 atoms, 8 k-points, bands at 54 k-points): 47 s on 16 vCPUs (AMD EPYC)"}], "GGAs": [{"method": "AM05", "program": "VASP 6.6.1", "values": {"volume": 12.45, "a": 9.466, "b": 6.697, "c": 21.268, "β": 93.92}}, {"method": "BLYP", "program": "our DFT code", "values": {"volume": 13.0, "a": 9.674, "b": 6.765, "c": 21.506, "β": 93.92}, "vCPU_hours": 1.7, "longest_run": "Our DFT code, BLYP single point with band energies (108 atoms, 8 k-points, bands at 39 k-points): 2.6 min on 16 vCPUs (Intel Xeon)"}, {"method": "PBE", "program": "VASP 6.6.1", "values": {"volume": 12.63, "a": 9.514, "b": 6.725, "c": 21.364, "β": 94.01}}, {"method": "PBE", "program": "our DFT code", "values": {"volume": 12.64, "a": 9.529, "b": 6.727, "c": 21.356, "β": 94.02}, "vCPU_hours": 1.1, "longest_run": "Our DFT code, PBE single point with band energies (108 atoms, 8 k-points, bands at 54 k-points): 53 s on 16 vCPUs (AMD EPYC)"}, {"method": "PBEsol", "program": "our DFT code", "values": {"volume": 12.15, "a": 9.331, "b": 6.668, "c": 21.142, "β": 94.14}, "vCPU_hours": 1.6, "longest_run": "Our DFT code, PBEsol single point with band energies (108 atoms, 8 k-points, bands at 54 k-points): 3.4 min on 16 vCPUs (Intel Xeon)"}, {"method": "PBEsol", "program": "VASP 6.6.1", "values": {"volume": 12.15, "a": 9.33, "b": 6.667, "c": 21.146, "β": 94.15}}, {"method": "revPBE", "program": "our DFT code", "values": {"volume": 13.26, "a": 9.803, "b": 6.786, "c": 21.568, "β": 93.73}, "vCPU_hours": 1.4, "longest_run": "Our DFT code, revPBE single point with band energies (108 atoms, 8 k-points, bands at 10 k-points): 70 s on 16 vCPUs (Intel Xeon)"}, {"method": "RPBE", "program": "our DFT code", "values": {"volume": 13.36, "a": 9.846, "b": 6.798, "c": 21.602, "β": 93.74}, "vCPU_hours": 1.6, "longest_run": "Our DFT code, RPBE relaxation (108 atoms, 9 k-points, 8 steps): 1.7 min on 16 vCPUs (Intel Xeon)"}], "GGAs with dispersion forces": [{"method": "BEEF-vdW", "program": "VASP 6.6.1", "values": {"volume": 12.6, "a": 9.497, "b": 6.734, "c": 21.344, "β": 94.35}}, {"method": "optB86b-vdW", "program": "VASP 6.6.1", "values": {"volume": 11.98, "a": 9.249, "b": 6.661, "c": 21.075, "β": 94.72}}, {"method": "optB88-vdW", "program": "VASP 6.6.1", "values": {"volume": 11.99, "a": 9.251, "b": 6.664, "c": 21.077, "β": 94.81}}, {"method": "PBE+D3", "program": "our DFT code", "values": {"volume": 12.17, "a": 9.328, "b": 6.682, "c": 21.151, "β": 94.51}, "vCPU_hours": 1.3, "longest_run": "Our DFT code, PBE+D3 single point (108 atoms, 8 k-points, spin-polarised): 91 s on 16 vCPUs (Intel Xeon)"}, {"method": "rev-vdW-DF2", "program": "VASP 6.6.1", "values": {"volume": 12.05, "a": 9.276, "b": 6.672, "c": 21.09, "β": 94.61}}, {"method": "revPBE+D3", "program": "our DFT code", "values": {"volume": 12.28, "a": 9.375, "b": 6.696, "c": 21.202, "β": 94.55}, "vCPU_hours": 1.6, "longest_run": "Our DFT code, revPBE+D3 single point with band energies (108 atoms, 8 k-points, bands at 54 k-points): 3.3 min on 16 vCPUs (Intel Xeon)"}, {"method": "rVV10", "program": "VASP 6.6.1", "values": {"volume": 12.07, "a": 9.274, "b": 6.68, "c": 21.127, "β": 94.89}}, {"method": "vdW-DF-cx", "program": "VASP 6.6.1", "values": {"volume": 12.1, "a": 9.301, "b": 6.675, "c": 21.118, "β": 94.48}}, {"method": "vdW-DF2", "program": "VASP 6.6.1", "values": {"volume": 12.48, "a": 9.41, "b": 6.738, "c": 21.322, "β": 94.75}}, {"method": "vdW-DF3-opt2", "program": "VASP 6.6.1", "values": {"volume": 11.93, "a": 9.233, "b": 6.654, "c": 21.039, "β": 94.71}}], "meta-GGAs": [{"method": "LAK", "program": "VASP 6.6.1", "values": {"volume": 11.94, "a": 9.246, "b": 6.64, "c": 21.072, "β": 94.65}}, {"method": "MS2", "program": "VASP 6.6.1", "values": {"volume": 12.1, "a": 9.337, "b": 6.642, "c": 21.126, "β": 94.13}}, {"method": "revTPSS", "program": "VASP 6.6.1", "values": {"volume": 12.45, "a": 9.452, "b": 6.698, "c": 21.286, "β": 93.98}}, {"method": "r²SCAN", "program": "our DFT code", "values": {"volume": 12.06, "a": 9.299, "b": 6.649, "c": 21.12, "β": 94.39}, "vCPU_hours": 1.7, "longest_run": "Our DFT code, r²SCAN single point with band energies (108 atoms, 8 k-points, bands at 54 k-points): 2.0 min on 16 vCPUs (AMD EPYC)"}, {"method": "r²SCAN", "program": "VASP 6.6.1", "values": {"volume": 12.04, "a": 9.305, "b": 6.645, "c": 21.099, "β": 94.43}}, {"method": "r²SCAN+D3", "program": "our DFT code", "values": {"volume": 11.85, "a": 9.216, "b": 6.624, "c": 21.027, "β": 94.64}, "vCPU_hours": 1.3, "longest_run": "Our DFT code, r²SCAN+D3 single point with band energies (108 atoms, 8 k-points, bands at 54 k-points): 90 s on 16 vCPUs (AMD EPYC)"}, {"method": "r²SCAN+D4", "program": "our DFT code", "values": {"volume": 11.9, "a": 9.237, "b": 6.629, "c": 21.061, "β": 94.64}, "vCPU_hours": 1.1, "longest_run": "Our DFT code, r²SCAN+D4 single point with band energies (108 atoms, 8 k-points, bands at 54 k-points): 59 s on 16 vCPUs (AMD EPYC)"}, {"method": "r²SCAN+rVV10", "program": "our DFT code", "values": {"volume": 11.78, "a": 9.187, "b": 6.615, "c": 21.006, "β": 94.72}, "vCPU_hours": 1.1, "longest_run": "Our DFT code, r²SCAN+rVV10 single point with band energies (108 atoms, 8 k-points, bands at 54 k-points): 80 s on 16 vCPUs (AMD EPYC)"}, {"method": "SCAN", "program": "VASP 6.6.1", "values": {"volume": 11.87, "a": 9.246, "b": 6.625, "c": 20.996, "β": 94.57}}], "hybrid functionals": [{"method": "B3LYP", "program": "our DFT code", "values": {"volume": 12.56, "a": 9.521, "b": 6.703, "c": 21.307, "β": 94.04}, "vCPU_hours": 4.6, "longest_run": "Our DFT code, B3LYP relaxation (108 atoms, 4 k-points, 8 steps): 3.6 min on 32 vCPUs (AMD EPYC)"}, {"method": "HSE06", "program": "our DFT code", "values": {"volume": 12.29, "a": 9.425, "b": 6.67, "c": 21.169, "β": 94.04}, "vCPU_hours": 3.3, "longest_run": "Our DFT code, HSE06 relaxation (108 atoms, 4 k-points, 6 steps): 2.3 min on 32 vCPUs (AMD EPYC)"}, {"method": "HSE06", "program": "VASP 6.6.1", "values": {"volume": 12.26, "a": 9.381, "b": 6.67, "c": 21.216, "β": 94.03}}, {"method": "HSE06+D3", "program": "our DFT code", "values": {"volume": 11.81, "a": 9.224, "b": 6.621, "c": 20.961, "β": 94.62}, "vCPU_hours": 2.4, "longest_run": "Our DFT code, HSE06+D3 relaxation (108 atoms, 4 k-points, 6 steps): 89 s on 32 vCPUs (AMD EPYC)"}, {"method": "HSEsol", "program": "our DFT code", "values": {"volume": 11.94, "a": 9.28, "b": 6.626, "c": 21.02, "β": 94.18}, "vCPU_hours": 18, "longest_run": "Our DFT code, HSEsol relaxation (108 atoms, 4 k-points, 9 steps): 26 min on 32 vCPUs (AMD EPYC)"}, {"method": "PBE0", "program": "our DFT code", "values": {"volume": 12.28, "a": 9.419, "b": 6.668, "c": 21.167, "β": 94.03}, "vCPU_hours": 3.0, "longest_run": "Our DFT code, PBE0 relaxation (108 atoms, 4 k-points, 6 steps): 1.9 min on 32 vCPUs (AMD EPYC)"}, {"method": "r²SCAN0", "program": "our DFT code", "values": {"volume": 11.91, "a": 9.271, "b": 6.62, "c": 21.014, "β": 94.37}, "vCPU_hours": 3.6, "longest_run": "Our DFT code, r²SCAN0 relaxation (108 atoms, 4 k-points, 7 steps): 2.7 min on 32 vCPUs (AMD EPYC)"}, {"method": "r²SCANh", "program": "our DFT code", "values": {"volume": 12.0, "a": 9.291, "b": 6.637, "c": 21.081, "β": 94.39}, "vCPU_hours": 3.5, "longest_run": "Our DFT code, r²SCANh relaxation (108 atoms, 4 k-points, 6 steps): 2.2 min on 32 vCPUs (AMD EPYC)"}]}, "without_a_value": [{"methods": ["r²SCAN in ABINIT"], "why": "It gave no result. Our own script stopped ABINIT's run of band energies, because its log had been silent for 30 minutes. But ABINIT logs only the first k-point of such a run, so it was probably still working. That is listed as an error, though the stop was ours."}, {"methods": ["r²SCAN-L in VASP"], "why": "Our set-up doesn't run it."}, {"methods": ["OFR2 in VASP"], "why": "Our set-up doesn't run it."}], "notes_on_the_results": {"notes": ["The starting structure is one from the Crystallography Open Database (Filatov et al., 2004), in which we moved two misplaced O atoms to complete its borate groups, with 108 atoms in the primitive cell."]}}